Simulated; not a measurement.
{"material": "V₃Sn on H-terminated diamond(111)", "family": "contacts to diamond", "design": {"semiconductor": "diamond", "face": "(111)", "contact": "V3Sn", "termination": "H"}, "name": "V₃Sn on H-terminated diamond(111)", "semiconductor": "diamond", "semiconductor_face": "(111)", "contact": "V3Sn", "contact_structure": "relaxed from COD 1540204", "contact_space_group": "Pm-3n", "spin": "none, so any magnetic order is left out", "terminating_element": "H", "segregated_element": null, "method": "Periodic cells of alternating semiconductor and contact, each with two interfaces and its own orientation of the contact, which takes the strain. The learned potential PET-MAD chose each cell's endings and arrangement. Our DFT code then relaxed all but the semiconductor's middle in r²SCAN (PAW, 480 eV). A barrier joins r²SCAN's Fermi level to the bulk's HSE06 band edges through the electrostatic potential in that middle, with spin–orbit coupling in the valence edge. It and the interface energy are means of the cell's two interfaces. The interface energy is against the bulk semiconductor and the strained contact, whose strain energy is the learned potential's, at the chemical potentials given, which are in the middle of any range that is left free, and against the pure element for any added atoms. That with no reservoir has each cell at the potentials that favour it least, of those that the two crystals allow. A relaxation has settled once its forces are under 0.12 eV/Å and the next step promises under 0.03 eV, or once they are under 0.35 eV/Å and two steps have gained under 0.03 eV.", "check_against_measurements": {"summary": "This method failed its comparison with measurements on such contacts. Against published hole barriers of 38 contacts on bare or terminated diamond, it was 0.62 eV off (root mean square), and 0.31 eV too high on average. The difference between two contacts or terminations was 0.66 eV off, which ties with the 0.67 eV of predicting none. Compounds and interface energies are unchecked. That comparison came before terminated faces were made to keep their order, and a rerun of most of those cases was no better. The calculated gap is 5.30 eV, against a measured 5.47 (as quoted by Baumann and Nemanich, Journal of Applied Physics 83, 2072, 1998). So these values are this method's, and aren't known to be a real contact's.", "properties": {}}, "notes": ["every interface is clean and at 0 K; the search lets the outer 3 to 4 Å of each crystal mix, which for a reactive metal can take up most or all of the contact, as that may be only 11 Å thick", "the search is short and can miss the lowest arrangement, and the barriers have no image lowering or band bending", "the k-mesh is shifted to leave out the zone's centre, so states at a band's very edge aren't sampled; a negative barrier means that the Fermi level lies in the band, and its size is rough", "VASP supplied the band edges' small steps from the k-mesh to the true extrema, and the spin–orbit shift", "each face has one terminating atom for each of its outer atoms, and the search favoured arrangements that keep that layer on it under the contact"], "caution": "Some of these results are doubtful; see the notes after them.", "electron_barrier_eV": 4.83, "hole_barrier_eV": 0.47, "hse06_band_gap_eV": 5.3, "interface_energy_J_per_m2": 1.04, "interface_energy_with_no_reservoir_J_per_m2": 1.1, "values_are": "means over the cells", "cells_without_a_result": 0, "barrier_standard_error_eV": 0.1, "barrier_standard_error_is": "from the 0.14 eV by which such a contact's cells usually scatter", "chemical_potentials_against_the_elements_eV": {"C": 0.0, "V": -0.09, "Sn": -0.27}, "cells": [{"contact_face": "(111)", "contact_strains_percent": [-4.5, -4.5], "area_angstrom2": 38.4, "formula": "C126H14Sn9V24", "electron_barrier_eV": 4.82, "hole_barrier_eV": 0.47, "interface_energy_J_per_m2": 1.04, "k_mesh": [6, 6, 1], "largest_force_eV_per_angstrom": 0.223, "relaxation_settled": true, "thickest_mixed_layer_angstrom": 0.0, "contact_atoms": 33, "contact_atoms_over_3.6_angstrom_from_the_semiconductors": 33, "structure_from_the_learned_potential": {"lattice_angstrom": [[-1.259, 6.541, 0.0], [-5.035, -4.361, 0.0], [-2.559, -1.821, 37.38]], "species": ["Sn", "V", "V", "V", "Sn", "V", "V", "V", "Sn", "H", "H", "H", "H", "H", "H", "H", "C", "C", "C", "C", "C", "C", "C", "C", "C", "C", "C", "C", "C", "C", "C", "C", "C", "C", "C", "C", "C", "C", "C", "C", "C", "C", "C", "C", "C", "C", "C", "C", "C", "C", "C", "C", "C", "C", "C", "C", "C", "C", "C", "C", "C", "C", "C", "C", "C", "C", "C", "C", "C", "C", "C", "C", "C", "C", "C", "C", "C", "C", "C", "C", "C", "C", "C", "C", "C", "C", "C", "C", "C", "C", "C", "C", "C", "C", "C", "C", "C", "C", "C", "C", "C", "C", "C", "C", "C", "C", "C", "C", "C", "C", "C", "C", "C", "C", "C", "C", "C", "C", "C", "C", "C", "C", "C", "C", "C", "C", "C", "C", "C", "C", "C", "C", "C", "C", "C", "C", "C", "C", "C", "C", "C", "C", "H", "H", "H", "H", "H", "H", "H", "Sn", "V", "V", "V", "Sn", "V", "V", "V", "Sn", "V", "V", "V", "Sn", "V", "V", "V", "Sn", "V", "V", "V", "Sn", "V", "V", "V"], "cartesian_positions_angstrom": [[-0.438, 0.302, -15.787], [-3.192, 4.787, -14.877], [-4.201, 2.212, -14.875], [-1.475, 2.627, -14.876], [-4.214, -0.43, -14.043], [-1.871, 0.801, -13.55], [-1.406, 5.358, -13.548], [-4.328, -3.073, -13.549], [-2.961, 3.218, -12.504], [-3.769, 0.726, -9.561], [-1.26, 0.733, -9.556], [-5.027, 2.908, -9.556], [-5.031, -1.457, -9.554], [-1.258, 5.078, -9.554], [-2.515, -1.46, -9.556], [-2.518, 2.898, -9.551], [-3.773, 0.724, -8.461], [-5.034, 2.904, -8.456], [-1.257, 0.727, -8.456], [-5.035, -1.457, -8.455], [-2.516, -1.457, -8.457], [-1.259, 5.084, -8.454], [-2.52, 2.904, -8.454], [-3.776, -0.731, -7.973], [-1.258, -0.728, -7.966], [-5.034, -2.909, -7.97], [-5.032, 1.448, -7.967], [-2.516, 1.452, -7.971], [-3.775, 3.632, -7.969], [-1.259, 3.628, -7.968], [-3.777, -0.731, -6.426], [-5.033, -2.91, -6.426], [-1.258, -0.73, -6.421], [-2.516, 1.449, -6.426], [-5.032, 1.45, -6.42], [-3.776, 3.632, -6.426], [-1.258, 3.628, -6.423], [-1.258, 2.174, -5.909], [-5.035, -0.006, -5.91], [-2.519, -0.006, -5.914], [0.0, -0.004, -5.91], [-2.517, 4.357, -5.909], [-3.772, 2.179, -5.912], [-3.775, -2.183, -5.911], [-1.262, 2.177, -4.368], [-5.036, -0.004, -4.366], [-2.521, -0.002, -4.371], [-0.001, -0.004, -4.366], [-2.518, 4.359, -4.365], [-3.778, 2.178, -4.37], [-3.778, -2.182, -4.369], [-5.039, -1.459, -3.856], [-1.259, 5.084, -3.853], [-3.778, 0.725, -3.854], [-5.036, 2.905, -3.854], [-1.262, 0.724, -3.857], [-2.519, 2.904, -3.855], [-2.519, -1.456, -3.855], [-5.036, -1.454, -2.313], [-1.259, 5.088, -2.313], [-3.777, 0.727, -2.313], [-5.036, 2.907, -2.313], [-1.259, 0.727, -2.313], [-2.518, 2.907, -2.313], [-2.518, -1.454, -2.313], [-3.777, -0.727, -1.799], [-5.036, 1.454, -1.799], [-2.518, 1.454, -1.799], [-3.777, 3.634, -1.799], [-5.036, -2.907, -1.799], [-1.259, 3.634, -1.799], [-1.259, -0.727, -1.799], [-3.777, -0.727, -0.257], [-5.036, 1.454, -0.257], [-2.518, 1.454, -0.257], [-3.777, 3.634, -0.257], [-5.036, -2.907, -0.257], [-1.259, 3.634, -0.257], [-1.259, -0.727, -0.257], [-2.518, 0.0, 0.257], [-3.777, 2.18, 0.257], [-1.259, 2.18, 0.257], [-2.518, 4.361, 0.257], [-3.777, -2.18, 0.257], [-5.036, 0.0, 0.257], [-1.259, 6.541, 0.257], [-2.518, 0.0, 1.799], [-3.777, 2.18, 1.799], [-1.259, 2.18, 1.799], [-2.518, 4.361, 1.799], [-3.777, -2.18, 1.799], [-5.036, 0.0, 1.799], [-1.259, 6.541, 1.799], [-1.259, 0.727, 2.313], [-2.518, 2.907, 2.313], [-5.036, -1.454, 2.313], [-1.259, 5.088, 2.313], [-2.518, -1.454, 2.313], [-3.777, 0.727, 2.313], [-5.036, 2.907, 2.313], [-1.258, 0.724, 3.853], [-2.516, 2.905, 3.857], [-5.036, -1.452, 3.854], [-1.258, 5.084, 3.855], [-2.519, -1.457, 3.854], [-3.775, 0.725, 3.854], [-5.037, 2.904, 3.851], [-5.035, 1.452, 4.365], [-1.259, 3.633, 4.366], [-1.258, -0.73, 4.364], [-3.776, -0.729, 4.363], [-3.779, 3.629, 4.363], [-2.516, 1.451, 4.364], [-5.034, -2.908, 4.365], [-3.778, -0.729, 5.905], [-2.52, 1.453, 5.906], [-1.261, -0.725, 5.907], [-5.038, 1.455, 5.908], [-1.26, 3.634, 5.907], [-5.036, -2.907, 5.908], [-3.778, 3.635, 5.904], [-2.519, -0.001, 6.423], [-3.775, -2.182, 6.421], [-1.261, 2.18, 6.419], [-5.036, 0.002, 6.421], [-1.261, 6.541, 6.418], [-2.521, 4.361, 6.418], [-3.78, 2.183, 6.418], [-2.518, 0.0, 7.966], [-3.777, -2.181, 7.965], [-5.036, -4.362, 7.965], [-1.259, 2.182, 7.963], [-2.516, 4.363, 7.962], [-3.775, 2.184, 7.964], [-5.035, 0.001, 7.969], [-5.035, 2.908, 8.452], [-1.258, 0.729, 8.454], [-2.516, -1.456, 8.445], [-3.775, 0.731, 8.45], [-1.259, 5.087, 8.45], [-2.516, 2.91, 8.447], [-5.035, -1.454, 8.449], [-5.035, 2.914, 9.552], [-1.251, 0.725, 9.554], [-1.265, 5.088, 9.549], [-2.519, -1.457, 9.543], [-3.774, 0.727, 9.55], [-2.518, 2.912, 9.546], [-5.024, -1.451, 9.549], [-3.005, -1.524, 12.484], [-1.618, 4.749, 13.512], [-4.553, -3.673, 13.516], [-4.088, 0.894, 13.516], [-1.743, 2.111, 14.02], [-1.754, -0.532, 14.844], [-4.487, -0.936, 14.848], [-4.024, 3.446, 14.851], [-5.518, 1.387, 15.755], [-5.32, -2.734, 16.374], [-2.891, 1.094, 16.376], [-2.047, 3.621, 16.373], [-3.001, -1.521, 17.131], [-4.315, 2.416, 17.95], [-0.717, -0.266, 17.95], [-5.229, -0.166, 17.951], [-1.74, 2.116, 18.675], [-2.768, 4.495, 19.398], [-4.202, -2.549, 19.402], [-3.288, 0.036, 19.399], [-5.518, 1.387, 20.217], [-5.625, -1.228, 20.978], [-3.197, 2.6, 20.98], [-1.433, 0.612, 20.978]]}, "structure_relaxed_in_r2scan": {"lattice_angstrom": [[-1.259, 6.541, 0.0], [-5.035, -4.361, 0.0], [-2.545, -1.831, 37.345]], "species": ["Sn", "V", "V", "V", "Sn", "V", "V", "V", "Sn", "H", "H", "H", "H", "H", "H", "H", "C", "C", "C", "C", "C", "C", "C", "C", "C", "C", "C", "C", "C", "C", "C", "C", "C", "C", "C", "C", "C", "C", "C", "C", "C", "C", "C", "C", "C", "C", "C", "C", "C", "C", "C", "C", "C", "C", "C", "C", "C", "C", "C", "C", "C", "C", "C", "C", "C", "C", "C", "C", "C", "C", "C", "C", "C", "C", "C", "C", "C", "C", "C", "C", "C", "C", "C", "C", "C", "C", "C", "C", "C", "C", "C", "C", "C", "C", "C", "C", "C", "C", "C", "C", "C", "C", "C", "C", "C", "C", "C", "C", "C", "C", "C", "C", "C", "C", "C", "C", "C", "C", "C", "C", "C", "C", "C", "C", "C", "C", "C", "C", "C", "C", "C", "C", "C", "C", "C", "C", "C", "C", "C", "C", "C", "C", "H", "H", "H", "H", "H", "H", "H", "Sn", "V", "V", "V", "Sn", "V", "V", "V", "Sn", "V", "V", "V", "Sn", "V", "V", "V", "Sn", "V", "V", "V", "Sn", "V", "V", "V"], "cartesian_positions_angstrom": [[-0.467, 0.302, -15.772], [-3.205, 4.797, -14.927], [-4.24, 2.241, -14.931], [-1.482, 2.619, -14.933], [-4.239, -0.413, -14.063], [-1.84, 0.694, -13.478], [-1.371, 5.465, -13.46], [-4.458, -3.049, -13.478], [-2.956, 3.209, -12.629], [-3.774, 0.73, -9.563], [-1.264, 0.729, -9.567], [-5.038, 2.908, -9.561], [-5.039, -1.453, -9.563], [-1.262, 5.093, -9.559], [-2.52, -1.455, -9.561], [-2.519, 2.911, -9.554], [-3.778, 0.728, -8.46], [-5.04, 2.91, -8.458], [-1.262, 0.728, -8.464], [-5.037, -1.453, -8.46], [-2.52, -1.453, -8.459], [-1.261, 5.09, -8.456], [-2.518, 2.909, -8.454], [-3.779, -0.725, -7.973], [-1.262, -0.724, -7.973], [-5.04, -2.906, -7.972], [-5.036, 1.456, -7.973], [-2.519, 1.455, -7.97], [-3.779, 3.634, -7.972], [-1.259, 3.636, -7.97], [-3.777, -0.727, -6.423], [-5.036, -2.906, -6.423], [-1.259, -0.727, -6.424], [-2.52, 1.454, -6.422], [-5.04, 1.454, -6.424], [-3.78, 3.633, -6.424], [-1.262, 3.635, -6.422], [-1.26, 2.181, -5.911], [-5.037, -0.0, -5.912], [-2.518, -0.001, -5.909], [-0.002, 0.002, -5.909], [-2.522, 4.361, -5.91], [-3.78, 2.18, -5.91], [-3.778, -2.18, -5.908], [-1.259, 2.182, -4.369], [-5.035, 0.001, -4.37], [-2.518, 0.0, -4.367], [0.001, 0.001, -4.367], [-2.517, 4.361, -4.368], [-3.776, 2.18, -4.368], [-3.777, -2.179, -4.366], [-5.037, -1.452, -3.855], [-1.259, 5.088, -3.855], [-3.777, 0.727, -3.854], [-5.035, 2.908, -3.855], [-1.258, 0.728, -3.855], [-2.518, 2.908, -3.855], [-2.518, -1.454, -3.854], [-5.036, -1.454, -2.313], [-1.259, 5.088, -2.313], [-3.777, 0.727, -2.313], [-5.036, 2.907, -2.313], [-1.259, 0.727, -2.313], [-2.518, 2.907, -2.313], [-2.518, -1.454, -2.313], [-3.777, -0.727, -1.799], [-5.036, 1.454, -1.799], [-2.518, 1.454, -1.799], [-3.777, 3.634, -1.799], [-5.036, -2.907, -1.799], [-1.259, 3.634, -1.799], [-1.259, -0.727, -1.799], [-3.777, -0.727, -0.257], [-5.036, 1.454, -0.257], [-2.518, 1.454, -0.257], [-3.777, 3.634, -0.257], [-5.036, -2.907, -0.257], [-1.259, 3.634, -0.257], [-1.259, -0.727, -0.257], [-2.518, 0.0, 0.257], [-3.777, 2.18, 0.257], [-1.259, 2.18, 0.257], [-2.518, 4.361, 0.257], [-3.777, -2.18, 0.257], [-5.036, 0.0, 0.257], [-1.259, 6.541, 0.257], [-2.518, 0.0, 1.799], [-3.777, 2.18, 1.799], [-1.259, 2.18, 1.799], [-2.518, 4.361, 1.799], [-3.777, -2.18, 1.799], [-5.036, 0.0, 1.799], [-1.259, 6.541, 1.799], [-1.259, 0.727, 2.313], [-2.518, 2.907, 2.313], [-5.036, -1.454, 2.313], [-1.259, 5.088, 2.313], [-2.518, -1.454, 2.313], [-3.777, 0.727, 2.313], [-5.036, 2.907, 2.313], [-1.26, 0.726, 3.855], [-2.517, 2.91, 3.856], [-5.035, -1.452, 3.855], [-1.258, 5.09, 3.856], [-2.517, -1.456, 3.854], [-3.775, 0.726, 3.855], [-5.035, 2.906, 3.855], [-5.033, 1.453, 4.372], [-1.258, 3.636, 4.371], [-1.26, -0.727, 4.371], [-3.775, -0.727, 4.368], [-3.777, 3.633, 4.373], [-2.517, 1.456, 4.369], [-5.036, -2.906, 4.366], [-3.775, -0.73, 5.91], [-2.514, 1.455, 5.912], [-1.259, -0.727, 5.914], [-5.034, 1.452, 5.915], [-1.254, 3.632, 5.913], [-5.036, -2.91, 5.909], [-3.773, 3.634, 5.916], [-2.518, 0.002, 6.425], [-3.778, -2.184, 6.426], [-1.256, 2.18, 6.428], [-5.032, -0.001, 6.426], [-1.258, 6.54, 6.427], [-2.512, 4.36, 6.425], [-3.774, 2.179, 6.426], [-2.512, -0.003, 7.974], [-3.772, -2.182, 7.974], [-5.031, -4.365, 7.975], [-1.258, 2.179, 7.976], [-2.516, 4.359, 7.973], [-3.776, 2.178, 7.974], [-5.035, -0.002, 7.975], [-5.033, 2.906, 8.461], [-1.253, 0.725, 8.462], [-2.514, -1.455, 8.461], [-3.773, 0.723, 8.456], [-1.258, 5.084, 8.463], [-2.518, 2.906, 8.461], [-5.033, -1.456, 8.46], [-5.034, 2.908, 9.564], [-1.255, 0.722, 9.565], [-1.255, 5.084, 9.566], [-2.516, -1.456, 9.562], [-3.768, 0.722, 9.559], [-2.517, 2.908, 9.564], [-5.028, -1.456, 9.562], [-3.027, -1.505, 12.603], [-1.522, 4.747, 13.456], [-4.607, -3.763, 13.434], [-4.141, 1.004, 13.452], [-1.741, 2.111, 14.036], [-1.738, -0.541, 14.906], [-4.498, -0.919, 14.91], [-4.031, 3.446, 14.899], [-5.51, 1.401, 15.746], [-5.313, -2.771, 16.362], [-2.926, 1.106, 16.344], [-2.028, 3.67, 16.345], [-3.008, -1.507, 17.134], [-4.316, 2.437, 17.95], [-0.707, -0.286, 17.94], [-5.232, -0.173, 17.923], [-1.744, 2.116, 18.66], [-2.781, 4.516, 19.379], [-4.206, -2.569, 19.371], [-3.29, 0.043, 19.395], [-5.515, 1.374, 20.184], [-5.597, -1.239, 20.976], [-3.212, 2.641, 20.957], [-1.458, 0.561, 20.972]]}}, {"contact_face": "(111)", "contact_strains_percent": [-4.5, -4.5], "area_angstrom2": 38.4, "formula": "C126H14Sn9V24", "electron_barrier_eV": 4.83, "hole_barrier_eV": 0.47, "interface_energy_J_per_m2": 1.04, "k_mesh": [6, 6, 1], "largest_force_eV_per_angstrom": 0.165, "relaxation_settled": true, "thickest_mixed_layer_angstrom": 0.0, "contact_atoms": 33, "contact_atoms_over_3.6_angstrom_from_the_semiconductors": 33, "structure_from_the_learned_potential": {"lattice_angstrom": [[-1.259, 6.541, 0.0], [-5.035, -4.361, 0.0], [-1.126, 1.36, 37.326]], "species": ["Sn", "V", "V", "V", "Sn", "V", "V", "V", "Sn", "H", "H", "H", "H", "H", "H", "H", "C", "C", "C", "C", "C", "C", "C", "C", "C", "C", "C", "C", "C", "C", "C", "C", "C", "C", "C", "C", "C", "C", "C", "C", "C", "C", "C", "C", "C", "C", "C", "C", "C", "C", "C", "C", "C", "C", "C", "C", "C", "C", "C", "C", "C", "C", "C", "C", "C", "C", "C", "C", "C", "C", "C", "C", "C", "C", "C", "C", "C", "C", "C", "C", "C", "C", "C", "C", "C", "C", "C", "C", "C", "C", "C", "C", "C", "C", "C", "C", "C", "C", "C", "C", "C", "C", "C", "C", "C", "C", "C", "C", "C", "C", "C", "C", "C", "C", "C", "C", "C", "C", "C", "C", "C", "C", "C", "C", "C", "C", "C", "C", "C", "C", "C", "C", "C", "C", "C", "C", "C", "C", "C", "C", "C", "C", "H", "H", "H", "H", "H", "H", "H", "Sn", "V", "V", "V", "Sn", "V", "V", "V", "Sn", "V", "V", "V", "Sn", "V", "V", "V", "Sn", "V", "V", "V", "Sn", "V", "V", "V"], "cartesian_positions_angstrom": [[-5.501, 1.416, -15.787], [-4.472, -0.909, -14.873], [-4.005, 3.474, -14.876], [-1.736, -0.501, -14.874], [-1.726, 2.143, -14.043], [-4.531, -3.638, -13.552], [-1.607, 4.784, -13.545], [-4.072, 0.923, -13.548], [-2.987, -1.491, -12.508], [-3.779, 0.729, -9.55], [-2.518, 2.916, -9.552], [-1.258, 0.726, -9.55], [-5.028, -1.452, -9.551], [-1.263, 5.09, -9.554], [-2.518, -1.452, -9.545], [-5.033, 2.912, -9.556], [-3.778, 0.73, -8.45], [-2.518, 2.909, -8.452], [-1.257, 0.729, -8.451], [-5.034, -1.452, -8.451], [-2.516, -1.452, -8.448], [-5.034, 2.91, -8.456], [-1.261, 5.088, -8.454], [-5.038, 1.457, -7.97], [-5.033, -2.906, -7.966], [-2.516, 1.455, -7.966], [-3.775, -0.726, -7.964], [-1.258, -0.726, -7.964], [-3.775, 3.636, -7.966], [-1.258, 3.635, -7.967], [-5.031, 1.455, -6.423], [-1.254, -0.726, -6.42], [-5.032, -2.904, -6.42], [-2.518, 1.454, -6.421], [-3.772, -0.727, -6.42], [-3.774, 3.637, -6.422], [-1.256, 3.636, -6.42], [-1.258, 2.181, -5.908], [0.004, 0.003, -5.908], [-5.031, 0.001, -5.907], [-2.516, 4.362, -5.906], [-3.774, 2.184, -5.906], [-2.514, -0.0, -5.906], [-3.774, -2.179, -5.906], [-1.258, 2.181, -4.366], [-5.037, 0.004, -4.364], [-3.776, -2.178, -4.366], [-2.519, 4.366, -4.364], [-5.032, -4.355, -4.367], [-3.776, 2.183, -4.365], [-2.516, 0.002, -4.366], [-5.035, -1.451, -3.855], [-1.26, 5.094, -3.855], [-3.775, 0.728, -3.855], [-5.034, 2.91, -3.854], [-1.257, 0.727, -3.854], [-2.516, 2.911, -3.856], [-2.519, -1.45, -3.852], [-5.036, -1.454, -2.313], [-1.259, 5.088, -2.313], [-3.777, 0.727, -2.313], [-5.036, 2.907, -2.313], [-1.259, 0.727, -2.313], [-2.518, 2.907, -2.313], [-2.518, -1.454, -2.313], [-3.777, -0.727, -1.799], [-5.036, 1.454, -1.799], [-2.518, 1.454, -1.799], [-3.777, 3.634, -1.799], [-5.036, -2.907, -1.799], [-1.259, 3.634, -1.799], [-1.259, -0.727, -1.799], [-3.777, -0.727, -0.257], [-5.036, 1.454, -0.257], [-2.518, 1.454, -0.257], [-3.777, 3.634, -0.257], [-5.036, -2.907, -0.257], [-1.259, 3.634, -0.257], [-1.259, -0.727, -0.257], [-2.518, 0.0, 0.257], [-3.777, 2.18, 0.257], [-1.259, 2.18, 0.257], [-2.518, 4.361, 0.257], [-3.777, -2.18, 0.257], [-5.036, 0.0, 0.257], [-1.259, 6.541, 0.257], [-2.518, 0.0, 1.799], [-3.777, 2.18, 1.799], [-1.259, 2.18, 1.799], [-2.518, 4.361, 1.799], [-3.777, -2.18, 1.799], [-5.036, 0.0, 1.799], [-1.259, 6.541, 1.799], [-1.259, 0.727, 2.313], [-2.518, 2.907, 2.313], [-5.036, -1.454, 2.313], [-1.259, 5.088, 2.313], [-2.518, -1.454, 2.313], [-3.777, 0.727, 2.313], [-5.036, 2.907, 2.313], [-1.26, 0.727, 3.852], [-2.52, 2.905, 3.856], [-5.036, -1.454, 3.854], [-1.261, 5.09, 3.855], [-2.518, -1.454, 3.854], [-3.778, 0.726, 3.856], [-5.036, 2.91, 3.853], [-5.037, -2.908, 4.367], [-1.261, -0.725, 4.369], [-3.776, -0.729, 4.367], [-3.777, 3.634, 4.366], [-2.518, 1.452, 4.37], [-1.26, 3.634, 4.367], [-5.036, 1.457, 4.367], [-3.785, -0.732, 5.909], [-5.041, -2.908, 5.907], [-1.262, -0.728, 5.91], [-5.04, 1.451, 5.908], [-3.782, 3.632, 5.907], [-2.524, 1.452, 5.911], [-1.264, 3.632, 5.907], [-1.264, 2.179, 6.421], [-3.782, -2.186, 6.424], [-2.525, -0.004, 6.42], [-2.522, 4.359, 6.422], [-3.782, 2.179, 6.423], [-0.003, -0.0, 6.421], [-5.041, -0.002, 6.423], [-1.26, 2.177, 7.965], [-2.521, 4.361, 7.967], [-5.04, -4.362, 7.964], [-3.78, -2.18, 7.969], [-2.519, -0.001, 7.965], [-3.776, 2.18, 7.968], [-5.037, -0.002, 7.969], [-2.521, -1.453, 8.452], [-1.262, 0.725, 8.452], [-5.038, 2.905, 8.445], [-2.517, 2.907, 8.452], [-3.778, 0.725, 8.452], [-5.039, -1.456, 8.455], [-1.26, 5.087, 8.452], [-1.259, 0.727, 9.549], [-5.041, 2.905, 9.544], [-2.524, -1.446, 9.551], [-2.514, 2.904, 9.552], [-3.778, 0.723, 9.553], [-1.256, 5.092, 9.552], [-5.033, -1.459, 9.556], [-0.337, 0.613, 12.43], [-5.541, 0.355, 13.457], [-3.817, -1.612, 13.464], [-2.97, 0.86, 13.462], [-2.854, 3.5, 13.964], [-1.581, -0.398, 14.791], [-5.155, 2.192, 14.792], [-0.571, 2.176, 14.8], [-4.11, -0.127, 15.702], [-1.702, 4.521, 16.319], [-2.545, 2.001, 16.323], [-3.056, -2.55, 16.321], [-0.338, 0.594, 17.078], [-2.625, -0.658, 17.899], [-5.314, -1.161, 17.895], [-4.401, 1.427, 17.9], [-2.852, 3.506, 18.622], [-4.167, -2.737, 19.344], [-1.304, 5.583, 19.347], [-1.83, 1.124, 19.348], [-4.114, -0.132, 20.165], [-1.4, 3.015, 20.924], [-3.998, 2.484, 20.925], [-1.901, -1.531, 20.926]]}, "structure_relaxed_in_r2scan": {"lattice_angstrom": [[-1.259, 6.541, 0.0], [-5.035, -4.361, 0.0], [-1.121, 1.366, 37.282]], "species": ["Sn", "V", "V", "V", "Sn", "V", "V", "V", "Sn", "H", "H", "H", "H", "H", "H", "H", "C", "C", "C", "C", "C", "C", "C", "C", "C", "C", "C", "C", "C", "C", "C", "C", "C", "C", "C", "C", "C", "C", "C", "C", "C", "C", "C", "C", "C", "C", "C", "C", "C", "C", "C", "C", "C", "C", "C", "C", "C", "C", "C", "C", "C", "C", "C", "C", "C", "C", "C", "C", "C", "C", "C", "C", "C", "C", "C", "C", "C", "C", "C", "C", "C", "C", "C", "C", "C", "C", "C", "C", "C", "C", "C", "C", "C", "C", "C", "C", "C", "C", "C", "C", "C", "C", "C", "C", "C", "C", "C", "C", "C", "C", "C", "C", "C", "C", "C", "C", "C", "C", "C", "C", "C", "C", "C", "C", "C", "C", "C", "C", "C", "C", "C", "C", "C", "C", "C", "C", "C", "C", "C", "C", "C", "C", "H", "H", "H", "H", "H", "H", "H", "Sn", "V", "V", "V", "Sn", "V", "V", "V", "Sn", "V", "V", "V", "Sn", "V", "V", "V", "Sn", "V", "V", "V", "Sn", "V", "V", "V"], "cartesian_positions_angstrom": [[-5.497, 1.424, -15.756], [-4.484, -0.895, -14.917], [-4.018, 3.469, -14.907], [-1.724, -0.519, -14.915], [-1.728, 2.133, -14.046], [-4.593, -3.739, -13.444], [-1.509, 4.77, -13.466], [-4.127, 1.026, -13.461], [-3.012, -1.481, -12.611], [-3.781, 0.728, -9.562], [-2.518, 2.913, -9.563], [-1.267, 0.72, -9.562], [-5.035, -1.46, -9.562], [-1.265, 5.095, -9.562], [-2.529, -1.452, -9.557], [-5.037, 2.903, -9.564], [-3.782, 0.728, -8.459], [-2.522, 2.909, -8.46], [-1.264, 0.727, -8.459], [-5.041, -1.452, -8.459], [-2.523, -1.451, -8.456], [-5.041, 2.908, -8.461], [-1.263, 5.09, -8.459], [-5.04, 1.455, -7.969], [-5.04, -2.906, -7.972], [-2.523, 1.455, -7.972], [-3.782, -0.725, -7.97], [-1.263, -0.726, -7.968], [-3.782, 3.636, -7.974], [-1.264, 3.636, -7.972], [-5.042, 1.456, -6.419], [-1.264, -0.726, -6.42], [-5.04, -2.908, -6.424], [-2.522, 1.455, -6.423], [-3.782, -0.725, -6.422], [-3.78, 3.632, -6.427], [-1.264, 3.634, -6.424], [-1.262, 2.181, -5.911], [-0.006, 0.001, -5.909], [-5.042, 0.0, -5.911], [-2.523, 4.36, -5.911], [-3.78, 2.18, -5.91], [-2.523, 0.001, -5.91], [-3.78, -2.181, -5.912], [-1.26, 2.178, -4.368], [-5.038, -0.003, -4.37], [-3.778, -2.183, -4.37], [-2.52, 4.358, -4.368], [-5.038, -4.364, -4.366], [-3.78, 2.179, -4.368], [-2.522, -0.002, -4.368], [-5.036, -1.456, -3.856], [-1.261, 5.084, -3.855], [-3.781, 0.726, -3.854], [-5.039, 2.906, -3.854], [-1.263, 0.725, -3.854], [-2.52, 2.905, -3.854], [-2.521, -1.457, -3.856], [-5.036, -1.454, -2.313], [-1.259, 5.088, -2.313], [-3.777, 0.727, -2.313], [-5.036, 2.907, -2.313], [-1.259, 0.727, -2.313], [-2.518, 2.907, -2.313], [-2.518, -1.454, -2.313], [-3.777, -0.727, -1.799], [-5.036, 1.454, -1.799], [-2.518, 1.454, -1.799], [-3.777, 3.634, -1.799], [-5.036, -2.907, -1.799], [-1.259, 3.634, -1.799], [-1.259, -0.727, -1.799], [-3.777, -0.727, -0.257], [-5.036, 1.454, -0.257], [-2.518, 1.454, -0.257], [-3.777, 3.634, -0.257], [-5.036, -2.907, -0.257], [-1.259, 3.634, -0.257], [-1.259, -0.727, -0.257], [-2.518, 0.0, 0.257], [-3.777, 2.18, 0.257], [-1.259, 2.18, 0.257], [-2.518, 4.361, 0.257], [-3.777, -2.18, 0.257], [-5.036, 0.0, 0.257], [-1.259, 6.541, 0.257], [-2.518, 0.0, 1.799], [-3.777, 2.18, 1.799], [-1.259, 2.18, 1.799], [-2.518, 4.361, 1.799], [-3.777, -2.18, 1.799], [-5.036, 0.0, 1.799], [-1.259, 6.541, 1.799], [-1.259, 0.727, 2.313], [-2.518, 2.907, 2.313], [-5.036, -1.454, 2.313], [-1.259, 5.088, 2.313], [-2.518, -1.454, 2.313], [-3.777, 0.727, 2.313], [-5.036, 2.907, 2.313], [-1.257, 0.724, 3.855], [-2.513, 2.902, 3.854], [-5.031, -1.456, 3.856], [-1.257, 5.085, 3.855], [-2.516, -1.456, 3.853], [-3.773, 0.725, 3.856], [-5.034, 2.906, 3.853], [-5.034, -2.91, 4.367], [-1.257, -0.73, 4.369], [-3.773, -0.728, 4.367], [-3.772, 3.631, 4.368], [-2.515, 1.451, 4.371], [-1.256, 3.631, 4.369], [-5.034, 1.452, 4.368], [-3.771, -0.729, 5.909], [-5.032, -2.91, 5.91], [-1.254, -0.73, 5.912], [-5.029, 1.452, 5.91], [-3.769, 3.63, 5.911], [-2.512, 1.453, 5.913], [-1.253, 3.632, 5.911], [-1.254, 2.181, 6.425], [-3.77, -2.184, 6.42], [-2.513, -0.002, 6.425], [-2.512, 4.357, 6.424], [-3.772, 2.178, 6.424], [0.007, -0.003, 6.425], [-5.03, -0.001, 6.42], [-1.253, 2.177, 7.973], [-2.512, 4.357, 7.972], [-5.03, -4.366, 7.972], [-3.772, -2.183, 7.969], [-2.512, -0.002, 7.973], [-3.77, 2.178, 7.974], [-5.029, -0.003, 7.97], [-2.512, -1.457, 8.458], [-1.253, 0.724, 8.459], [-5.03, 2.904, 8.46], [-2.511, 2.904, 8.461], [-3.771, 0.723, 8.46], [-5.03, -1.456, 8.459], [-1.253, 5.082, 8.459], [-1.253, 0.728, 9.561], [-5.033, 2.895, 9.562], [-2.506, -1.45, 9.562], [-2.515, 2.897, 9.564], [-3.78, 0.72, 9.564], [-1.251, 5.079, 9.562], [-5.023, -1.462, 9.562], [-0.313, 0.584, 12.559], [-5.493, 0.253, 13.408], [-3.767, -1.521, 13.389], [-3.074, 0.87, 13.41], [-2.857, 3.507, 13.99], [-1.6, -0.382, 14.86], [-5.135, 2.176, 14.863], [-0.565, 2.173, 14.854], [-4.121, -0.143, 15.701], [-1.671, 4.512, 16.297], [-2.568, 1.949, 16.3], [-3.061, -2.512, 16.317], [-0.33, 0.583, 17.088], [-2.631, -0.637, 17.894], [-5.315, -1.18, 17.904], [-4.399, 1.432, 17.878], [-2.852, 3.504, 18.614], [-4.166, -2.715, 19.323], [-1.306, 5.576, 19.349], [-1.816, 1.103, 19.334], [-4.117, -0.118, 20.139], [-1.386, 2.978, 20.91], [-4.033, 2.494, 20.929], [-1.877, -1.482, 20.928]]}}], "notes_on_the_results": {"notes": ["at hole barriers under 0.59 eV the Fermi level is inside r²SCAN's own valence band, whose holes may hold the barrier up", "the search could add or remove atoms at the chemical potentials given, as if from a reservoir, and the interface energy includes what that gained; had the two crystals been their only source, with pure elements left over, the same cells would give 1.10 J/m², or less if those elements reacted in turn"]}, "run_times": ["structure search with the learned potential PET-MAD, 2 runs (173 atoms): 1,569 to 1,777 s each on 16 vCPUs (AMD EPYC).", "r²SCAN relaxation in our DFT code, 2 runs (173 atoms): 258 to 314 s each on 16 vCPUs (AMD EPYC).", "r²SCAN single point in our DFT code, 2 runs (173 atoms): 961 to 1,093 s each on 16 vCPUs (AMD EPYC, Intel Xeon)."]}